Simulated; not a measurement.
{"formula": "SrLaAuTe3", "space_group": "Cmcm", "property": "band gap", "method": {"name": "HSE06, without phonons or spin–orbit coupling, but for the values that name the coupling", "program": "dft", "known_error": "In our tests on 150 semiconductors to which it gave 1 to 4 eV, HSE06 missed the measured gap by 0.3 eV on average, and was up to about 1 eV too narrow in ionic ones."}, "notes": ["HSE06's band edges were sought on its k-mesh, at points where the ground state's bands lie at or near their edges, and where its own levels pointed to a narrower gap. So a place that symmetry doesn't fix is usually taken from those bands, and is only rough.", "The change that spin–orbit coupling makes to the gap is from HSE06 made self-consistent with it.", "In our tests on 16 gaps under 4 eV, HSE06 with the coupling was 0.2 eV narrower than measured on average, and it can be 1 eV narrower in an ionic crystal.", "Coordinates of k are in the reciprocal axes of the conventional cell."], "values": {"band_gap_eV": 1.42, "gap_type": "indirect", "valence_top_at": "Γ", "conduction_bottom_at": "near k = (0, 0.78, 0.06)", "least_direct_gap_eV": 1.62, "least_direct_gap_at": "Γ", "band_gap_with_spin_orbit_eV": 1.2, "least_direct_gap_with_spin_orbit_eV": 1.4}, "structure": {"cell": {"a": 4.455, "b": 14.752, "c": 11.721}, "sites": [["Sr", "4c", 0, 0.2403, 0.25], ["La", "4a", 0, 0, 0], ["Au", "4c", 0, 0.5307, 0.25], ["Te", "4c", 0, 0.9113, 0.25], ["Te", "8f", 0, 0.3514, 0.5661]], "relaxed_in": "r²SCAN+rVV10", "starting_structure": "a calculated one from the Alexandria database"}, "ground_state": {"method": "r²SCAN+rVV10", "program": "dft", "energy_above_hull_meV_per_atom": 45, "band_gap_eV": 1.15, "band_gap_with_spin_orbit_eV": 0.98, "magnetic_order": "none"}, "run_times": {"this_property": ["HSE06 single point with band energies (12 atoms, 48 k-points, bands at 2 k-points): 26 s on 32 vCPUs (AMD EPYC).", "HSE06 single point with band energies (12 atoms, 12 k-points, bands at 2 k-points): 16 s on 16 vCPUs (AMD EPYC).", "HSE06+SOC single point with band energies (12 atoms, 12 k-points, bands at 2 k-points): 51 s on 32 vCPUs (AMD EPYC).", "Together these used 45 vCPU-minutes."]}}